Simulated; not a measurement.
{"formula": "Ag2Ga2GeO6", "space_group": "C2/m", "property": "effective masses", "method": {"name": "r²SCAN without spin–orbit coupling or phonons, as the bare bands' conductivity masses, averaged over each edge's carriers at 300 K", "program": "The DFT code and BoltzTraP2 26.3.1"}, "notes": ["A carrier's mass is the harmonic mean over directions.", "The distance to the next band is the least at one k-point, among the states within 0.1 eV of the edge.", "Coordinates of k are in the reciprocal axes of the conventional cell.", "The remaining notes are on the crystal's structure and ground state.", "r²SCAN puts Cu's and Ag's filled d levels too high, so such a compound's gap is typically 0.8 to 1.5 eV too narrow, and can close."], "caution": "Some of these results are doubtful; see the notes after them.", "structure": {"cell": {"a": 5.076, "b": 8.806, "c": 6.344, "beta": 101.43}, "sites": [["Ag", "4g", 0, 0.1659, 0], ["Ga", "4h", 0, 0.3377, 0.5], ["Ge", "2c", 0, 0, 0.5], ["O", "4i", 0.3538, 0, 0.6552], ["O", "8j", 0.1175, 0.1634, 0.3379]], "relaxed_in": "r²SCAN", "starting_structure": "a calculated one from the Alexandria database"}, "values": {"electron_mass_mₑ": 0.41, "electron_masses_by_direction_mₑ": {"at 5° from the normal to the ab plane": 0.32, "along b": 0.48, "at 5° from a": 0.49}, "electron_density_of_states_mass_mₑ": 0.41, "effective_density_of_conduction_states_at_300_K_per_cm3": 6.7e+18, "conduction_bottom_at": "Γ", "distance_to_the_next_conduction_band_eV": 4.05, "hole_mass_mₑ": 2.0, "hole_masses_by_direction_mₑ": {"at 22° from a": 1.5, "along b": 1.9, "at 10° from [101]": 3.6}, "hole_density_of_states_mass_mₑ": 3.5, "effective_density_of_valence_states_at_300_K_per_cm3": 1.6e+20, "valence_top_at": "near k = (0.14, 0.01, −0.29)", "distance_to_the_next_valence_band_eV": 1.15}, "ground_state": {"method": "r²SCAN", "program": "dft", "energy_above_hull_meV_per_atom": 53, "magnetic_order": "none"}, "notes_on_the_results": {"notes": ["The gap of these bands, 1.43 eV, is well under HSE06's with spin–orbit coupling, 2.43, so their edges may be other states than the real ones, or have other shapes."], "on_the_method": {"known_error": "These bands' gap is far from HSE06's, which our tests don't cover, and a light band's mass can then be off by a factor of two or more."}}, "run_times": {"this_property": ["r²SCAN single point with band energies, 2 runs (11 atoms, 80 k-points): 9 s (bands at 1 k-point) and 18 s (bands at 114 k-points) on 4 vCPUs (AMD EPYC).", "r²SCAN single point with band energies, 4 runs (11 atoms, 80 k-points): from 10 s (bands at 260 k-points) to 13 s (bands at 279 k-points) on 16 vCPUs (AMD EPYC), summing to 45 s.", "BoltzTraP2, band interpolation and Boltzmann transport (11 atoms, 2 bands, 617 irreducible k-points): 8 s on 4 vCPUs (AMD EPYC).", "Together these used 14 vCPU-minutes."]}}